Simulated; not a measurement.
{"material": "amorphous Si₀.₇Hf₀.₃O₁.₇₁N₀.₁₉ on AlGaAs₂", "family": "amorphous insulators on silicon, germanium and other cubic channels", "design": {"channel": "AlGaAs2", "host": "Si", "guest": "Hf", "share": 0.3, "nitrogen": 0.1}, "what": "band alignment of amorphous Si₀.₇Hf₀.₃O₁.₇₁N₀.₁₉ and AlGaAs₂(001), as the mean of 10 stacks", "method": "A stack is periodic, with two abrupt interfaces on AlGaAs₂(001), and has no native oxide, interlayer, hydrogen or fixed charge. Both of the channel's faces end in Al and Ga. The insulator has just enough extra anions to take the electrons of the faces' cut bonds. The channel is an unstrained, ordered cell of eight atoms, and not a random alloy. The insulator was melted and quenched between the faces by the learned potential PET-MAD, with every mass set to 25 u, under restraints that keep the channel whole, its back bonds free of anions, the anions apart and the film unpolarised. Then r²SCAN relaxed it for up to about eight steps at one k-point, with the channel's inner planes held, and lined up the two sides by the potentials at their atoms. The insulator's edges are medians over 6 cells of the glass alone, which PET-MAD quenched and r²SCAN relaxed. They are from PBE0 with 1/ε∞ of exact exchange, in one snapshot of PET-MAD's zero-point and 300 K vibrations. The channel's edges are HSE06's at r²SCAN's lattice, with the valence edge raised as spin–orbit coupling raises r²SCAN's. The code is our DFT code, but for the channel's lattice and spin–orbit shift and the glass's ε∞, which are VASP's. The optical permittivity is from r²SCAN in VASP.", "check_against_measurements": {"summary": "This method failed its check, against internal photoemission from one group on 12 channels and photoemission from seven groups on silicon. Between channels, a change in the insulator's conduction edge over the channel's valence edge was 0.68 eV off (root mean square), where 0.5 was allowed and predicting no change gives 0.70. A change of insulator was 0.69 eV off for electrons, against 0.64, and 0.87 for holes, against 0.92. Without silica, both were about twice as far off as predicting no change. Against internal photoemission, the conduction edges of insulators other than silica lay 0.5 eV too low on silicon, on average, and 0.5 eV too high on germanium. Barriers for holes were 0.7 eV too high on average, and Al₂O₃'s and HfO₂'s on silicon 0.9 to 2.3 eV too high. Nine of the alloy channels weren't compared, SiGe among them. The channel's gap, which the barrier for electrons subtracts, is unchecked, as are the density, the permittivity and the bonds.", "properties": {}}, "caveats": ["The potential feels no long-range field, and it sets where the ions near the interface end up, and so the interface's dipole. Melting eight pairs again in r²SCAN moved their mean barriers by up to 0.7 eV, and the standard errors leave that out.", "A stack has a gap if r²SCAN gives it over 0.3 eV at its one k-point. The others are averaged in, and the mean is unsound if they are the majority.", "By our own rule, a cell is partly crystallised if its cations' strongest Bragg peak is over half a perfect crystal's. Glassy ones have 0.15 to 0.4 of it, and some lie between.", "The hybrid's gaps of these glasses can miss those of real films by about 2 eV either way. Silica's is 9.9 eV against a measured 8.9 (Afanas'ev and Stesmans, 2000)."], "percent_of_stacks_with_a_gap": 100.0, "channel_gap_ev": 1.736, "values": {"electron_barrier_ev": 2.108, "hole_barrier_ev": 3.747, "insulator_gap_ev": 7.591, "density_g_cm3": 3.913, "optical_permittivity": 2.648}, "standard_errors_of_sampling": {"electron_barrier_ev": 0.155, "hole_barrier_ev": 0.155, "insulator_gap_ev": 0.209, "density_g_cm3": 0.074, "optical_permittivity": 0.04}, "standard_deviation_between_stacks_ev": 0.351, "with_the_glass_edges_from": {"r2scan": {"electron_barrier_ev": 1.143, "hole_barrier_ev": 2.01}, "hse06": {"electron_barrier_ev": 1.488, "hole_barrier_ev": 2.713}, "dielectric_dependent_pbe0_at_rest": {"electron_barrier_ev": 2.258, "hole_barrier_ev": 3.89}}, "partly_crystallised_but_counted_with_the_rest": {"stacks": "0 of 10", "cells_of_the_glass": "0 of 6"}, "definitions": "The barrier for holes is the channel's valence edge less the insulator's, and that for electrons is the insulator's conduction edge less the channel's. By our own rule, the glass's valence edge passes over one filled level for every 20 anions, which in oxides usually puts it 0.2 to 0.7 eV under the highest, and with nitrogen can put it further. Its conduction edge passes over up to as many empty levels that are spread over fewer than ten atoms.", "run_times": ["r²SCAN and HSE06 on the channel's crystal in our DFT code (8 atoms): 41 s on 16 vCPUs (AMD EPYC).", "melt, quench and vibrations of the glass with PET-MAD, 6 runs (116 atoms): 943 to 2,788 s each on 4 vCPUs (AMD EPYC, Intel Xeon).", "r²SCAN relaxation of the glass in our DFT code, 6 runs (116 atoms): 164 to 532 s each on 16 vCPUs (AMD EPYC, Intel Xeon).", "levels of the glass in our DFT code, once with HSE06 and twice with dielectric-dependent PBE0, 6 runs (116 atoms): 365 to 622 s each on 16 vCPUs (AMD EPYC, Intel Xeon).", "melt and quench of the insulator on the channel with PET-MAD, 10 runs (245 atoms): 587 to 1,393 s each on 16 vCPUs (AMD EPYC, Intel Xeon).", "r²SCAN relaxation of the stack in our DFT code, 10 runs (245 atoms): 285 to 604 s each on 16 vCPUs (Intel Xeon)."]}